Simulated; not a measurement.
{"formula": "MgSiO3", "space_group": "C2/c", "property": "point defect", "of": {"defect": "P on Si's site"}, "method": {"name": "r²SCAN supercell at one k-point, searched from several starting structures in PBEsol, corrected for its size, and set against HSE06's band edges", "program": "VASP 6.6.1, with our DFT code for the band edges and the permittivity, and pydefect 0.10.1 for the correction", "known_error": "Twenty donors' levels were 0.15 eV from measured ones on average, but the seven deeper than 0.1 eV were 0.4 off and the worst 1.4; formation energies were 0.5 eV off for Schottky and Frenkel pairs, nearly all in halides, and a like calculation of neutral oxygen vacancies was 0.8 eV off."}, "notes": ["Charges from +1 to −1 were calculated, in a supercell of 80 atoms whose images lie 9.6 Å apart. There, at one mean-value k-point, away from Γ, VASP relaxed twelve defect structures with PBEsol, and then, with r²SCAN, the best at each charge that the defect held. A relaxation stops, often at its first step in the second functional, once it is predicted to gain under 4 meV more in the first or 8 meV in the second, and that gain is counted. One that runs out of steps may have up to 50 meV left. The size correction (after Kumagai and Oba) uses a static permittivity of 6.1 to 8.3 by axis.", "The remaining notes are on the crystal's structure and ground state.", "A real form can lie above another if it is made at high pressure or temperature. DFT can also misrank two forms, as r²SCAN puts rutile above anatase, and hcp Co above bcc.", "The gap in r²SCAN is typically 20 to 30% too narrow, by our tests."], "caution": "Some of these results are doubtful; see the notes after them.", "structure": {"cell": {"a": 9.39, "b": 8.818, "c": 4.993, "beta": 102.45}, "sites": [["Mg", "4e", 0, 0.0958, 0.25], ["Mg", "4e", 0, 0.7286, 0.25], ["Si", "8f", 0.2017, 0.4095, 0.2853], ["O", "8f", 0.1211, 0.2656, 0.1322], ["O", "8f", 0.1218, 0.0916, 0.6408], ["O", "8f", 0.1469, 0.4419, 0.5785]], "relaxed_in": "r²SCAN", "starting_structure": "a calculated one from the Materials Project"}, "values": {"host_band_gap_eV": 6.64, "stable_charges": [1, 0, -1], "transition_levels": [{"charges": "+1/0", "above_valence_band_eV": 4.73, "below_conduction_band_eV": 1.91, "kind": "electron localised at the defect"}, {"charges": "0/-1", "above_valence_band_eV": null, "below_conduction_band_eV": null}], "formation_energy_with_fermi_level_at_valence_band_top_eV": {"+1": -2.78, "0": 1.95, "-1": 6.99}, "formation_energy_with_fermi_level_in_mid_gap_eV": 0.54, "growth_for_these_energies": {"favours_the_defect": "most", "chemical_potentials_from_elements_at_0_K_eV": {"P": 0.0, "Si": -1.71}, "in_equilibrium_with": ["elemental P", "solid SiO₂ from the Materials Project", "solid Mg₂SiO₄ from the Materials Project", "solid Mg₃(PO₄)₂ from the Materials Project"]}, "unpaired_electrons": {"+1": 0, "0": 1, "-1": 0}, "capture_of_a_carrier": {"charge_before": 0, "captures": "hole", "zero_phonon_line_eV": 4.73, "relaxation_energy_eV": 3.57, "mean_phonon_energy_meV": 54, "huang_rhys_factor": 66.8, "classical_barrier_to_nonradiative_capture_eV": 0.09, "emission_peak_if_radiative_eV": null, "emission_width_at_300_K_eV": null}}, "ground_state": {"method": "r²SCAN", "program": "our DFT code", "energy_above_hull_meV_per_atom": 9, "magnetic_order": "none"}, "notes_on_the_results": {"notes": ["Aligned by the mean electrostatic potential, HSE06's valence-band top lies 0.88 eV below r²SCAN's, and its conduction-band bottom 0.20 eV above r²SCAN's, whose gap is 5.55 eV with the supercell's settings. Unless it is said below, a deep level stays put while those edges move, so its depth changes by that edge's shift.", "At the level (+1/0) the electron is localised on and around one P (one with 4 O neighbours). Its energy is taken from the orbital that it fills, in the distorted cell with that orbital empty, since r²SCAN would spread it out, and moves with the conduction-band bottom from r²SCAN to HSE06. The level (0/−1) isn't settled, since if the localised electron comes out too deep, it comes out too near the conduction band. The crossing (+1/−1) doesn't depend on that, and lies 4.88 eV above the valence-band top.", "At a charge of +1, it has 4 O at 1.50 to 1.59 Å, where Si had 4 O at 1.59 to 1.68 Å. At a charge of −1, it has 3 O at 1.54 to 1.66 Å, where Si had 4 O at 1.59 to 1.68 Å (of which 1 O is now 2.85 Å away), and lies 1.0 Å off the site. At a charge of 0 the defect has the localised electron. 34% of its orbital is on one P, with 57% in all on four O nearby. The P's 4 bonds to O, of 1.50 to 1.59 Å, lengthen by between 0.03 and 0.64 Å.", "These energies put the crystal 2 meV per atom above its competing phases of other formulas, which is within the functional's error, so it is taken as level with them, which narrows the chemical potentials' range or fixes them.", "At a charge of 0 the defect can capture a hole from the valence-band top, which frees 4.73 eV. The atoms then move, by 3.3 amu^½ Å in mass-weighted distance, and give 3.57 eV to phonons, so the emission peaks at 1.16 eV. Of that relaxation, 0.46 eV is the correction for the cell's size, mostly for the ions' polarisation beyond it. The motion and its forces are only those within the cell. By the forces that set off that motion, the phonons' mean energy is 54 meV, and so the Huang–Rhys factor is 67. That makes the band 1.03 eV wide at half its height in the cold, and 1.17 eV at 300 K. The two states' parabolas cross 0.09 eV up, which is the classical barrier to capture without light. Any error in HSE06's gap passes into these energies. Stiff modes rule the phonons' mean energy, so the Huang–Rhys factor is a lower bound. By these energies so much of what the capture frees goes to phonons that it would hardly give light, so its peak and width are only for information. The hole is taken from its band's edge, though by this method it first traps itself in this crystal, by 0.91 eV, which would lower the zero-phonon line by as much. In our tests in GaN, this method's emission peaks were 0.15 to 0.9 eV too low.", "Whether the perfect crystal traps an electron as deeply isn't known.", "These numbers aren't settled, and are only for information. Counted from the valence-band top, the runs put the level (0/−1) at 5.04 eV.", "O₂ is taken as no richer than at 1000 K and 1 bar, and all else is at 0 K. With the Fermi level less than 2.78 eV above the valence-band top its energy is below zero, so it would form until it had pushed the Fermi level back.", "The charge 0 is stable by only 0.15 eV, which is within this method's error, so it may not be stable at all. Only the nearest neighbours are listed, so longer bonds may be left out. HSE06 often makes so wide a gap too narrow, by a few tenths of an eV or, in the widest, by over 2 eV, so levels may lie further from one edge or both than is given, and one just inside the true gap may be missed. The edges' error also passes into the formation energies of charged states, and of those with a shallow or localised carrier.", "The remaining notes are on the crystal's structure and ground state.", "The crystal lies 9 meV per atom above another structure of this formula, a measured one (COD 1548551) in space group P2_1/c."]}, "run_times": {"this_property": ["Our DFT code, r²SCAN single point (20 atoms, 48 k-points): 9 s on 4 vCPUs (AMD EPYC).", "Our DFT code, HSE06 single point with band energies (20 atoms, 36 k-points, bands at 1 k-point): 38 s on 16 vCPUs (AMD EPYC).", "Our DFT code, r²SCAN single point with band energies (20 atoms, 90 k-points, bands at 4 k-points): 12 s on 4 vCPUs (AMD EPYC).", "Our DFT code, r²SCAN DFPT Γ-point phonons, permittivity and Born charges with their ground state (20 atoms, 48 k-points, further k-points of its own for the field's response): 43 s on 16 vCPUs (AMD EPYC).", "pydefect, finite-size charge corrections, 19 runs: 2 to 4 s each on 4 vCPUs, summing to 58 s.", "Its runs, timed or not, include those on the perfect crystal, and any on an element, but not those behind its hull of competing phases."]}}